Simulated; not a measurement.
{"formula": "AgRuCl6", "space_group": "R-3", "property": "band gap", "method": {"name": "HSE06, without phonons or spin–orbit coupling", "program": "dft", "known_error": "In our one test on a magnet of a 4d or 5d metal HSE06's gap was about 2 eV wider than the measured one, and in 44 magnetic insulators of 3d metals it missed by 0.7 eV on average."}, "notes": ["Whether the gap is direct is judged in the zone of the magnetic cell, which is twice as large as the crystal's primitive cell and folds its bands.", "The remaining notes are on the crystal's structure and ground state.", "r²SCAN can choose the wrong magnetic order, or give one to a crystal that really has none."], "caution": "The crystal's structure or ground state is in some doubt; see the notes after the results.", "values": {"band_gap_eV": 1.02, "gap_type": "indirect, but nearly direct", "least_direct_gap_eV": 1.04}, "structure": {"cell": {"a": 6.161, "c": 17.027}, "sites": [["Ag", "3a", 0, 0, 0], ["Ru", "3b", 0, 0, 0.5], ["Cl", "18f", 0.0156, 0.3154, 0.422]], "relaxed_in": "r²SCAN", "starting_structure": "a calculated one from the Open Quantum Materials Database"}, "ground_state": {"method": "r²SCAN", "program": "dft", "energy_above_hull_meV_per_atom": 0, "band_gap_eV": 0.4, "magnetic_order": "antiferromagnetic"}, "notes_on_the_results": {"notes": ["The remaining notes are on the crystal's structure and ground state.", "The ground state leaves out spin–orbit coupling, which is strong on Ru, and can change or remove the moments, and with them the order and any gap."]}, "run_times": {"this_property": ["HSE06 single point with band energies (16 atoms, 18 k-points, bands at 9 k-points, spin-polarised): 93 s on 16 vCPUs (Intel Xeon)."]}}